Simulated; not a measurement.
{"formula": "Ir4Zn2SnGe", "space_group": "P4/mmm", "property": "plasma frequency and Fermi velocity", "method": {"name": "r²SCAN", "program": "The DFT code and BoltzTraP2 26.3.1", "known_error": "In our tests on 28 metals, its plasma frequencies missed the measured ones by 13% in the median and were mostly too high, most of all in the magnets Fe and FeSn, at 1.7 and 2.6 times the measured."}, "notes": ["BoltzTraP2 interpolated the bands from 15138 irreducible k-points. The sums over the Fermi surface are at 300 K, without spin–orbit coupling. The plasma frequency is Drude's, unscreened. All electrons are taken to have one mean free path λ, which isn't calculated. Correlations that make electrons heavier are left out."], "values": {"plasma_frequency_eV": 6.3, "rms_fermi_velocity_1e5_m_per_s": 8.74, "resistivity_times_mean_free_path_1e-16_ohm_m2": 11.3, "lowest_plasma_frequency_eV": 5.72, "highest_plasma_frequency_eV": 7.31, "resistivity_times_mean_free_path_along_best_axis_1e-16_ohm_m2": 7.86, "resistivity_times_mean_free_path_along_worst_axis_1e-16_ohm_m2": 14.5}, "structure": {"cell": {"a": 4.161, "c": 6.707}, "sites": [["Ir", "4i", 0, 0.5, 0.2324], ["Zn", "1a", 0, 0, 0], ["Zn", "1d", 0.5, 0.5, 0.5], ["Sn", "1b", 0, 0, 0.5], ["Ge", "1c", 0.5, 0.5, 0]], "relaxed_in": "r²SCAN", "starting_structure": "a calculated one from the Open Quantum Materials Database"}, "ground_state": {"method": "r²SCAN", "program": "dft", "energy_above_hull_meV_per_atom": 82, "magnetic_order": "none"}, "notes_on_the_results": {"notes": ["The plasma frequency is 5.72 eV in the ab plane and 7.31 along c, with a root mean square of 6.30. On their own k-mesh, these sums have 0.29 states per eV and atom at the Fermi level.", "The resistivity times λ is 14.5 × 10⁻¹⁶ Ω m² in the ab plane and 7.86 along c, with a harmonic mean of 11.3."]}, "run_times": {"this_property": ["r²SCAN single point with band energies, 2 runs (8 atoms, 384 k-points): 13 s (bands at 168 k-points) and 14 s (bands at 75 k-points) on 4 vCPUs (AMD EPYC).", "r²SCAN single point with band energies, 24 runs (8 atoms, 384 k-points): from 9 s (bands at 320 k-points) to 31 s (bands at 1,682 k-points) on 16 vCPUs (AMD EPYC), summing to 7.5 min.", "BoltzTraP2, band interpolation and Boltzmann transport, 5 runs (8 atoms): from 11 s (5 bands, 432 irreducible k-points) to 78 s (6 bands, 2,720 irreducible k-points) on 4 vCPUs (AMD EPYC), summing to 2.3 min.", "BoltzTraP2, band interpolation and Boltzmann transport, 2 runs (8 atoms, 6 bands): 6.1 min (7,392 irreducible k-points) and 35 min (15,138 irreducible k-points) on 32 vCPUs (AMD EPYC).", "Together these used 24 vCPU-hours."]}}